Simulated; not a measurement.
{"formula": "Ba2InSn6", "space_group": "P-3m1", "property": "relaxed structure and formation energy", "method": {"name": "r²SCAN", "program": "dft", "known_error": "On alloys and other crystals with few anions or none in our tests, it missed measured formation enthalpies by 0.05 eV per atom and volumes by 1.5% on average. Its competing phases and elements may have used any of our builds. Put on one zero, their energies agreed within 0.13 meV per atom in nine of ten, but about one magnetic run in fifty ended in another state."}, "notes": ["A learned potential took the relaxation's first steps, and DFT finished it. No distortion of lower symmetry was looked for, except any that an order of spins or orbitals brings, so the crystal may be unstable against one.", "The values with spin–orbit coupling rest on a further run, with no atom moved. All the others leave it out.", "The hull is built from a list of measured and predicted phases of these elements, in the same method. Most of those were relaxed by a learned potential and then loosely by DFT, which in a few left the potential's cell as it was.", "The states at the Fermi level are averaged over about 0.1 eV.", "The formation energy is relative to bcc Ba, tetragonal In and grey Sn.", "Our list of phases has no other structure of this formula, so none was compared.", "r²SCAN puts grey tin, the reference for Sn, about 0.1 eV per atom too far below white tin, the metal (against the real difference in Mehl et al., arXiv:2010.07168). So a metal's formation energy can be about 0.1 eV too high for each Sn atom, as our fit to measured intermetallics also finds, with a wide scatter. That changes its energy above the hull only where elemental Sn is a competing phase."], "structure": {"cell": {"a": 7.116, "c": 6.388}, "sites": [["Ba", "2d", "1/3", "2/3", 0.1516], ["In", "1a", 0, 0, 0], ["Sn", "6i", 0.1845, 0.8155, 0.6582]], "relaxed_in": "r²SCAN", "before_relaxation": {"source": "a calculated one from the Alexandria database", "space_group": "P-3m1", "cell": {"a": 7.158, "c": 6.468}, "sites": [["Ba", "2d", "1/3", "2/3", 0.1512], ["In", "1a", 0, 0, 0], ["Sn", "6i", 0.1844, 0.8156, 0.6582]]}}, "values": {"formation_energy_eV_per_atom": -0.431, "energy_above_hull_meV_per_atom": 46, "cohesive_energy_eV_per_atom": 3.32, "band_gap_eV": 0.0, "states_at_fermi_level_per_eV_per_atom": 0.41, "unenhanced_sommerfeld_coefficient_mJ_per_K2_per_mol_of_atoms": 0.97, "density_g_per_cm3": 6.53, "volume_Å3_per_atom": 31.13, "magnetic_order": "none", "formation_energy_with_spin_orbit_eV_per_atom": -0.431, "band_gap_with_spin_orbit_eV": 0.0, "states_at_fermi_level_with_spin_orbit_per_eV_per_atom": 0.4, "dimensions_of_bonding": 3, "is_polar": false, "nearest_neighbours_Å": {"Sn–Sn": 3.04, "In–Sn": 3.15, "Ba–Sn": 3.65}, "neighbours": {"Ba": "12 Sn (3 at 3.65, 3 at 3.72 and 6 at 3.77 Å) and 3 In at 4.22 Å", "In": "6 Sn at 3.15 Å and 6 Ba at 4.22 Å", "Sn": "4 Sn (2 at 3.04 and 2 at 3.18 Å), 1 In at 3.15 Å and 4 Ba (1 at 3.65, 1 at 3.72 and 2 at 3.77 Å)"}, "lowest_mixture_of_other_formulas": [{"formula": "BaSn2", "space_group": "P-3m1", "share_of_atoms": 0.583, "formation_energy_eV_per_atom": -0.696, "structure_is_from": "the Materials Project"}, {"formula": "Sn", "share_of_atoms": 0.278}, {"formula": "BaIn4", "space_group": "I4/mmm", "share_of_atoms": 0.139, "formation_energy_eV_per_atom": -0.513, "structure_is_from": "the Materials Project"}], "energy_above_that_mixture_meV_per_atom": 46}, "notes_on_the_results": {"notes": ["The relaxed crystal is itself among the listed phases, one from Alexandria.", "No moments survive from a start with parallel spins."]}, "run_times": {"relaxation_and_ground_state": ["The learned potential PET-MAD, first guess at the structure, which DFT may not use (9 atoms): 19 s on 4 vCPUs (AMD EPYC).", "r²SCAN single point, 4 runs (9 atoms): from 11 s (150 k-points, light settings) to 21 s (384 k-points) on 4 vCPUs (AMD EPYC), summing to 62 s.", "r²SCAN relaxation, 2 runs (9 atoms): 10 s (162 k-points, 5 steps) and 11 s (384 k-points, 4 steps) on 16 vCPUs (AMD EPYC).", "r²SCAN single point with band energies (9 atoms, 180 k-points, bands at 114 k-points): 12 s on 16 vCPUs (AMD EPYC).", "r²SCAN single point with density of states (9 atoms, 80 k-points, 640-point k-mesh for the density of states): 28 s on 4 vCPUs (AMD EPYC).", "r²SCAN+SOC single point with density of states (9 atoms, 80 k-points, 640-point k-mesh for the density of states): 25 s on 16 vCPUs (AMD EPYC).", "Together these used 23 vCPU-minutes."]}}